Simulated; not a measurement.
{"material": "amorphous Ga₀.₆Al₀.₄O₁.₅ on InP", "family": "amorphous insulators on silicon, germanium and other cubic channels", "design": {"channel": "InP", "host": "Ga", "guest": "Al", "share": 0.4, "nitrogen": 0}, "what": "one periodic stack of amorphous Ga₀.₆Al₀.₄O₁.₅ and InP(001), with two interfaces", "formula": "Al27Ga41In48O114P40", "method": "A stack is periodic, with two abrupt interfaces on InP(001), and has no native oxide, interlayer, hydrogen or fixed charge. Both of the channel's faces end in In. The insulator has just enough extra anions to take the electrons of the faces' cut bonds. The insulator was melted and quenched between the faces by the learned potential PET-MAD, with every mass set to 25 u, under restraints that keep the channel whole, its back bonds free of anions, the anions apart and the film unpolarised. Then r²SCAN relaxed it for up to about eight steps at one k-point, with the channel's inner planes held, and lined up the two sides by the potentials at their atoms. The insulator's edges are medians over 6 cells of the glass alone, which PET-MAD quenched and r²SCAN relaxed. They are from PBE0 with 1/ε∞ of exact exchange, in one snapshot of PET-MAD's zero-point and 300 K vibrations. The channel's edges are HSE06's at r²SCAN's lattice, with the valence edge raised as spin–orbit coupling raises r²SCAN's. The code is our DFT code, but for the channel's lattice and spin–orbit shift and the glass's ε∞, which are VASP's.", "check_against_measurements": {"summary": "This method failed its check, against internal photoemission from one group on 12 channels and photoemission from seven groups on silicon. Between channels, a change in the insulator's conduction edge over the channel's valence edge was 0.68 eV off (root mean square), where 0.5 was allowed and predicting no change gives 0.70. A change of insulator was 0.69 eV off for electrons, against 0.64, and 0.87 for holes, against 0.92. Without silica, both were about twice as far off as predicting no change. Against internal photoemission, the conduction edges of insulators other than silica lay 0.5 eV too low on silicon, on average, and 0.5 eV too high on germanium. Barriers for holes were 0.7 eV too high on average, and Al₂O₃'s and HfO₂'s on silicon 0.9 to 2.3 eV too high. Nine of the alloy channels weren't compared, SiGe among them. The channel's gap, which the barrier for electrons subtracts, is unchecked, as are the density, the permittivity and the bonds.", "properties": {}}, "caveats": ["The potential feels no long-range field, and it sets where the ions near the interface end up, and so the interface's dipole. Melting eight pairs again in r²SCAN moved their mean barriers by up to 0.7 eV, and the standard errors leave that out.", "A stack has a gap if r²SCAN gives it over 0.3 eV at its one k-point. The others are averaged in, and the mean is unsound if they are the majority.", "By our own rule, a cell is partly crystallised if its cations' strongest Bragg peak is over half a perfect crystal's. Glassy ones have 0.15 to 0.4 of it, and some lie between.", "The hybrid's gaps of these glasses can miss those of real films by about 2 eV either way. Silica's is 9.9 eV against a measured 8.9 (Afanas'ev and Stesmans, 2000)."], "this_stack": {"electron_barrier_ev": 0.986, "hole_barrier_ev": 3.068, "r2scan_gap_at_one_k_point_ev": 1.496}, "mean_of_all_stacks": {"electron_barrier_ev": 1.161, "hole_barrier_ev": 2.893, "percent_with_a_gap": 100.0}, "partly_crystallised": false, "strongest_bragg_peak_of_the_cations": 0.145, "mean_atom_of_the_channel_faces": {"bonds_to_insulator_anions": 2.562, "bonds_to_insulator_cations": 0.375, "bonds_along_the_face": 0.0, "share_with_under_four_bonds": 0.062}, "largest_force_left_ev_angstrom": 0.049, "quench_ps": 14.1, "structure_from_learned_potential": {"lattice_angstrom": [[11.81, 0.0, 0.0], [0.0, 11.81, 0.0], [0.0, 0.0, 32.786]], "sites_fractional": [["In", 0.0402, 0.0244, 0.4361], ["In", 0.2579, 0.2444, 0.4635], ["In", 0.9566, 0.46, 0.4567], ["In", 0.3804, 0.7503, 0.4747], ["In", 0.4948, 0.021, 0.4282], ["In", 0.7446, 0.2311, 0.4547], ["In", 0.5015, 0.4771, 0.435], ["In", 0.7497, 0.7811, 0.4586], ["P", 0.1181, 0.3727, 0.4125], ["P", 0.3521, 0.1472, 0.3977], ["P", 0.143, 0.8585, 0.4096], ["P", 0.3839, 0.6361, 0.4073], ["P", 0.6437, 0.3606, 0.4004], ["P", 0.8777, 0.1282, 0.4046], ["P", 0.6342, 0.8792, 0.4019], ["P", 0.8718, 0.632, 0.4131], ["In", 0.005, 0.2571, 0.3606], ["In", 0.2443, 0.994, 0.36], ["In", 0.0026, 0.7528, 0.3637], ["In", 0.2417, 0.5005, 0.3647], ["In", 0.5009, 0.2523, 0.3578], ["In", 0.7578, 0.0053, 0.3584], ["In", 0.5041, 0.7518, 0.3592], ["In", 0.7566, 0.5084, 0.3612], ["P", 0.125, 0.125, 0.3152], ["P", 0.375, 0.375, 0.3152], ["P", 0.125, 0.625, 0.3152], ["P", 0.375, 0.875, 0.3152], ["P", 0.625, 0.125, 0.3152], ["P", 0.875, 0.375, 0.3152], ["P", 0.625, 0.625, 0.3152], ["P", 0.875, 0.875, 0.3152], ["In", 0.0, 0.0, 0.2702], ["In", 0.25, 0.25, 0.2702], ["In", 0.0, 0.5, 0.2702], ["In", 0.25, 0.75, 0.2702], ["In", 0.5, 0.0, 0.2702], ["In", 0.75, 0.25, 0.2702], ["In", 0.5, 0.5, 0.2702], ["In", 0.75, 0.75, 0.2702], ["P", 0.125, 0.375, 0.2251], ["P", 0.375, 0.125, 0.2251], ["P", 0.125, 0.875, 0.2251], ["P", 0.375, 0.625, 0.2251], ["P", 0.625, 0.375, 0.2251], ["P", 0.875, 0.125, 0.2251], ["P", 0.625, 0.875, 0.2251], ["P", 0.875, 0.625, 0.2251], ["In", 0.0, 0.25, 0.1801], ["In", 0.25, 0.0, 0.1801], ["In", 0.0, 0.75, 0.1801], ["In", 0.25, 0.5, 0.1801], ["In", 0.5, 0.25, 0.1801], ["In", 0.75, 0.0, 0.1801], ["In", 0.5, 0.75, 0.1801], ["In", 0.75, 0.5, 0.1801], ["P", 0.125, 0.125, 0.1351], ["P", 0.375, 0.375, 0.1351], ["P", 0.125, 0.625, 0.1351], ["P", 0.375, 0.875, 0.1351], ["P", 0.625, 0.125, 0.1351], ["P", 0.875, 0.375, 0.1351], ["P", 0.625, 0.625, 0.1351], ["P", 0.875, 0.875, 0.1351], ["In", 0.0018, 0.9977, 0.0896], ["In", 0.2547, 0.2478, 0.0899], ["In", 0.0029, 0.4977, 0.0928], ["In", 0.2593, 0.7393, 0.0885], ["In", 0.5074, 0.995, 0.0897], ["In", 0.7506, 0.2519, 0.0883], ["In", 0.5041, 0.4961, 0.0878], ["In", 0.7526, 0.7476, 0.0901], ["P", 0.1316, 0.382, 0.0465], ["P", 0.388, 0.1301, 0.0447], ["P", 0.1266, 0.8675, 0.0492], ["P", 0.3775, 0.6106, 0.0409], ["P", 0.6458, 0.3922, 0.0408], ["P", 0.8751, 0.1196, 0.0418], ["P", 0.6407, 0.8779, 0.0432], ["P", 0.8802, 0.6171, 0.0484], ["In", 0.9894, 0.2727, 0.0077], ["In", 0.2706, 0.9823, 0.01], ["In", 0.0023, 0.7361, 0.001], ["In", 0.2174, 0.5112, 0.9907], ["In", 0.5446, 0.2372, 0.0051], ["In", 0.7621, 0.9993, 0.9899], ["In", 0.5063, 0.7527, 0.0034], ["In", 0.7871, 0.5184, 0.9855], ["O", 0.4214, 0.7477, 0.8172], ["O", 0.8221, 0.1686, 0.9103], ["Ga", 0.4542, 0.3616, 0.8271], ["O", 0.0048, 0.2608, 0.541], ["O", 0.966, 0.2012, 0.8237], ["Al", 0.2191, 0.9749, 0.8133], ["Ga", 0.8311, 0.156, 0.8557], ["O", 0.794, 0.6662, 0.5087], ["O", 0.7308, 0.1909, 0.8137], ["Al", 0.1532, 0.7866, 0.8797], ["O", 0.4732, 0.8163, 0.6401], ["O", 0.5231, 0.0097, 0.5277], ["Ga", 0.3027, 0.4657, 0.5072], ["Al", 0.2179, 0.6295, 0.7123], ["Ga", 0.9248, 0.6251, 0.537], ["O", 0.9167, 0.1448, 0.7439], ["Al", 0.8191, 0.4891, 0.7802], ["Ga", 0.0807, 0.1195, 0.5325], ["O", 0.28, 0.3748, 0.9543], ["Ga", 0.0041, 0.3544, 0.8299], ["O", 0.5856, 0.2708, 0.5311], ["O", 0.21, 0.2187, 0.8929], ["O", 0.79, 0.3673, 0.755], ["O", 0.7758, 0.3388, 0.5845], ["O", 0.7292, 0.5219, 0.8239], ["O", 0.0083, 0.8176, 0.8723], ["Al", 0.4165, 0.9513, 0.6539], ["Al", 0.0554, 0.9388, 0.9466], ["Al", 0.9288, 0.1533, 0.6879], ["O", 0.258, 0.3319, 0.6313], ["Al", 0.295, 0.4303, 0.6752], ["O", 0.4953, 0.2088, 0.8329], ["Ga", 0.7335, 0.5287, 0.6069], ["O", 0.5492, 0.6199, 0.8675], ["Al", 0.6072, 0.1139, 0.8283], ["O", 0.0528, 0.9251, 0.7317], ["O", 0.2932, 0.1, 0.8275], ["O", 0.0429, 0.3841, 0.6042], ["Al", 0.5988, 0.8817, 0.5275], ["Ga", 0.0546, 0.5184, 0.6337], ["O", 0.0523, 0.6683, 0.6149], ["Al", 0.4688, 0.7509, 0.87], ["O", 0.1585, 0.1599, 0.7607], ["O", 0.6663, 0.1348, 0.7298], ["O", 0.3839, 0.3492, 0.8762], ["O", 0.3649, 0.8506, 0.9842], ["O", 0.7412, 0.9072, 0.511], ["Ga", 0.5549, 0.1211, 0.9244], ["O", 0.7184, 0.5023, 0.9205], ["O", 0.1229, 0.8946, 0.6024], ["O", 0.6248, 0.6984, 0.9565], ["O", 0.3779, 0.149, 0.4994], ["Al", 0.5265, 0.1532, 0.5086], ["O", 0.3438, 0.3331, 0.7883], ["O", 0.8702, 0.5838, 0.5865], ["Ga", 0.3538, 0.9926, 0.512], ["Ga", 0.6588, 0.9784, 0.7406], ["O", 0.0619, 0.2324, 0.6821], ["O", 0.8683, 0.6663, 0.9602], ["O", 0.2829, 0.9542, 0.7666], ["O", 0.9284, 0.5971, 0.8789], ["O", 0.2721, 0.6218, 0.5042], ["Al", 0.5429, 0.3894, 0.6633], ["O", 0.4982, 0.0467, 0.6817], ["Ga", 0.16, 0.3576, 0.9173], ["O", 0.3356, 0.5294, 0.72], ["Ga", 0.8048, 0.4998, 0.8739], ["O", 0.4656, 0.5184, 0.9472], ["Al", 0.821, 0.9637, 0.6283], ["O", 0.7209, 0.9158, 0.936], ["Al", 0.7296, 0.289, 0.6335], ["Ga", 0.3117, 0.182, 0.7786], ["O", 0.1963, 0.3528, 0.515], ["O", 0.579, 0.7575, 0.4933], ["O", 0.773, 0.7768, 0.8822], ["O", 0.0699, 0.0043, 0.8135], ["O", 0.9222, 0.5449, 0.6628], ["O", 0.37, 0.3931, 0.4643], ["O", 0.7237, 0.6735, 0.6335], ["Ga", 0.7812, 0.7492, 0.7703], ["O", 0.6767, 0.4346, 0.6462], ["O", 0.078, 0.595, 0.7346], ["O", 0.8293, 0.3662, 0.4871], ["O", 0.6215, 0.9911, 0.7982], ["O", 0.5709, 0.8569, 0.8598], ["O", 0.0283, 0.0274, 0.9032], ["Ga", 0.9401, 0.6214, 0.7102], ["Ga", 0.582, 0.5808, 0.9216], ["O", 0.1883, 0.7532, 0.682], ["O", 0.6198, 0.0987, 0.9753], ["O", 0.5765, 0.8028, 0.5729], ["Al", 0.8953, 0.7302, 0.8573], ["O", 0.4061, 0.4423, 0.5508], ["Ga", 0.8876, 0.6995, 0.6307], ["O", 0.1922, 0.5078, 0.5714], ["O", 0.3501, 0.969, 0.606], ["O", 0.9088, 0.009, 0.6713], ["O", 0.596, 0.1351, 0.4614], ["O", 0.5873, 0.2469, 0.6532], ["Ga", 0.8457, 0.2857, 0.5384], ["Ga", 0.1255, 0.1324, 0.925], ["O", 0.6357, 0.0678, 0.8788], ["Ga", 0.5568, 0.4159, 0.5363], ["O", 0.9211, 0.7623, 0.6849], ["O", 0.2214, 0.8379, 0.8354], ["Ga", 0.9768, 0.9606, 0.8555], ["Al", 0.2134, 0.0109, 0.5917], ["O", 0.4296, 0.1408, 0.7454], ["Al", 0.3975, 0.4134, 0.7464], ["O", 0.6261, 0.5361, 0.5657], ["Ga", 0.1365, 0.2899, 0.7294], ["O", 0.7938, 0.0583, 0.5897], ["Ga", 0.1175, 0.2616, 0.6286], ["O", 0.1134, 0.1351, 0.4765], ["O", 0.8918, 0.7582, 0.8065], ["Al", 0.0652, 0.5493, 0.8959], ["Ga", 0.8885, 0.2974, 0.9249], ["O", 0.9389, 0.8857, 0.9716], ["O", 0.8278, 0.9929, 0.8521], ["O", 0.7899, 0.8867, 0.7397], ["O", 0.6364, 0.7155, 0.7897], ["Ga", 0.643, 0.6313, 0.521], ["O", 0.1723, 0.6802, 0.9816], ["O", 0.2065, 0.5972, 0.8117], ["O", 0.1702, 0.8616, 0.9262], ["Al", 0.5929, 0.5881, 0.8165], ["Ga", 0.4097, 0.8167, 0.5857], ["O", 0.4101, 0.0865, 0.9109], ["O", 0.3739, 0.9241, 0.4604], ["O", 0.377, 0.7446, 0.909], ["O", 0.82, 0.6083, 0.7463], ["Ga", 0.3573, 0.18, 0.8724], ["Al", 0.9238, 0.8974, 0.7085], ["O", 0.5245, 0.8887, 0.7433], ["O", 0.9801, 0.9877, 0.5369], ["Al", 0.2772, 0.7226, 0.802], ["O", 0.8049, 0.1553, 0.5102], ["O", 0.2788, 0.3266, 0.7135], ["O", 0.0954, 0.3701, 0.7755], ["O", 0.139, 0.0479, 0.9715], ["O", 0.0402, 0.2564, 0.9428], ["O", 0.5037, 0.4803, 0.7947], ["O", 0.2815, 0.7173, 0.5926], ["Ga", 0.5452, 0.8462, 0.8004], ["Ga", 0.322, 0.4383, 0.5965], ["Ga", 0.169, 0.7624, 0.6291], ["O", 0.2137, 0.0207, 0.5384], ["Ga", 0.0964, 0.5274, 0.7849], ["O", 0.8624, 0.3618, 0.9744], ["Ga", 0.4213, 0.3819, 0.93], ["O", 0.8785, 0.3628, 0.8729], ["Ga", 0.7659, 0.7653, 0.9396], ["Al", 0.0259, 0.1176, 0.7814], ["O", 0.4206, 0.4587, 0.6431], ["Ga", 0.1884, 0.6576, 0.5507], ["O", 0.8272, 0.2307, 0.6652], ["Al", 0.0097, 0.8653, 0.568], ["O", 0.1307, 0.1337, 0.5981], ["O", 0.9502, 0.4918, 0.8065], ["Ga", 0.8202, 0.0226, 0.5375], ["O", 0.7049, 0.9079, 0.6531], ["Ga", 0.1969, 0.8708, 0.7234], ["Ga", 0.7755, 0.2196, 0.759], ["O", 0.1835, 0.5271, 0.6667], ["O", 0.2548, 0.7387, 0.75], ["O", 0.8926, 0.844, 0.6015], ["O", 0.3063, 0.9452, 0.69], ["Ga", 0.4058, 0.99, 0.7319], ["O", 0.0832, 0.4806, 0.9434], ["O", 0.009, 0.5032, 0.5183], ["O", 0.1659, 0.6508, 0.8936], ["O", 0.0451, 0.7368, 0.5392], ["Al", 0.5368, 0.1838, 0.7021], ["Ga", 0.6287, 0.7963, 0.6285], ["O", 0.102, 0.4204, 0.8678], ["Al", 0.7022, 0.9232, 0.8803], ["O", 0.572, 0.5162, 0.4919], ["Ga", 0.2756, 0.7612, 0.9496], ["Al", 0.0836, 0.3952, 0.5487], ["O", 0.5036, 0.3471, 0.714], ["O", 0.3713, 0.8383, 0.5317], ["O", 0.5275, 0.2748, 0.9426]]}, "structure_after_r2scan": {"lattice_angstrom": [[11.81, 0.0, 0.0], [0.0, 11.81, 0.0], [0.0, 0.0, 32.786]], "sites_fractional": [["In", 0.033, 0.0187, 0.436], ["In", 0.2482, 0.2394, 0.4633], ["In", 0.9455, 0.4564, 0.4568], ["In", 0.3712, 0.7459, 0.4745], ["In", 0.4881, 0.0177, 0.429], ["In", 0.7358, 0.2261, 0.4554], ["In", 0.4937, 0.4709, 0.4348], ["In", 0.7413, 0.7784, 0.4596], ["P", 0.1112, 0.3704, 0.4136], ["P", 0.3474, 0.145, 0.3978], ["P", 0.1397, 0.8549, 0.4104], ["P", 0.3793, 0.6323, 0.4075], ["P", 0.6395, 0.3576, 0.4009], ["P", 0.872, 0.1258, 0.4053], ["P", 0.63, 0.8781, 0.4027], ["P", 0.8666, 0.631, 0.414], ["In", 0.0019, 0.2538, 0.3608], ["In", 0.2409, 0.9906, 0.3602], ["In", 0.0003, 0.7506, 0.3638], ["In", 0.2372, 0.4967, 0.365], ["In", 0.4976, 0.2488, 0.3578], ["In", 0.7546, 0.0025, 0.3583], ["In", 0.5015, 0.7492, 0.3596], ["In", 0.7537, 0.5062, 0.3616], ["P", 0.125, 0.125, 0.3152], ["P", 0.375, 0.375, 0.3152], ["P", 0.125, 0.625, 0.3152], ["P", 0.375, 0.875, 0.3152], ["P", 0.625, 0.125, 0.3152], ["P", 0.875, 0.375, 0.3152], ["P", 0.625, 0.625, 0.3152], ["P", 0.875, 0.875, 0.3152], ["In", 0.0, 0.0, 0.2702], ["In", 0.25, 0.25, 0.2702], ["In", 0.0, 0.5, 0.2702], ["In", 0.25, 0.75, 0.2702], ["In", 0.5, 0.0, 0.2702], ["In", 0.75, 0.25, 0.2702], ["In", 0.5, 0.5, 0.2702], ["In", 0.75, 0.75, 0.2702], ["P", 0.125, 0.375, 0.2251], ["P", 0.375, 0.125, 0.2251], ["P", 0.125, 0.875, 0.2251], ["P", 0.375, 0.625, 0.2251], ["P", 0.625, 0.375, 0.2251], ["P", 0.875, 0.125, 0.2251], ["P", 0.625, 0.875, 0.2251], ["P", 0.875, 0.625, 0.2251], ["In", 0.0, 0.25, 0.1801], ["In", 0.25, 0.0, 0.1801], ["In", 0.0, 0.75, 0.1801], ["In", 0.25, 0.5, 0.1801], ["In", 0.5, 0.25, 0.1801], ["In", 0.75, 0.0, 0.1801], ["In", 0.5, 0.75, 0.1801], ["In", 0.75, 0.5, 0.1801], ["P", 0.125, 0.125, 0.1351], ["P", 0.375, 0.375, 0.1351], ["P", 0.125, 0.625, 0.1351], ["P", 0.375, 0.875, 0.1351], ["P", 0.625, 0.125, 0.1351], ["P", 0.875, 0.375, 0.1351], ["P", 0.625, 0.625, 0.1351], ["P", 0.875, 0.875, 0.1351], ["In", 0.0004, 0.9984, 0.0894], ["In", 0.2535, 0.2485, 0.0904], ["In", 0.0041, 0.4963, 0.0929], ["In", 0.2573, 0.7403, 0.0888], ["In", 0.5066, 0.9956, 0.0896], ["In", 0.7511, 0.2514, 0.0883], ["In", 0.5021, 0.4974, 0.0879], ["In", 0.7513, 0.748, 0.0903], ["P", 0.1314, 0.3814, 0.0459], ["P", 0.3862, 0.1314, 0.0448], ["P", 0.1223, 0.8653, 0.0485], ["P", 0.3722, 0.6097, 0.0407], ["P", 0.6433, 0.3916, 0.0407], ["P", 0.872, 0.1181, 0.0411], ["P", 0.6395, 0.8774, 0.0429], ["P", 0.8757, 0.6129, 0.0491], ["In", 0.9863, 0.2728, 0.0081], ["In", 0.2649, 0.9865, 0.0111], ["In", 0.9938, 0.7316, 0.0015], ["In", 0.2161, 0.5074, 0.9892], ["In", 0.5442, 0.2344, 0.005], ["In", 0.7615, 0.994, 0.9884], ["In", 0.4993, 0.7548, 0.0052], ["In", 0.7785, 0.5142, 0.9872], ["O", 0.4041, 0.7373, 0.8191], ["O", 0.8108, 0.1574, 0.9128], ["Ga", 0.4391, 0.3513, 0.8271], ["O", 0.9932, 0.2551, 0.5413], ["O", 0.9488, 0.1898, 0.8252], ["Al", 0.2022, 0.9611, 0.814], ["Ga", 0.8129, 0.1453, 0.858], ["O", 0.7814, 0.6605, 0.5092], ["O", 0.7147, 0.1801, 0.8152], ["Al", 0.1353, 0.7764, 0.8808], ["O", 0.4567, 0.8074, 0.6408], ["O", 0.5109, 0.0041, 0.5286], ["Ga", 0.292, 0.461, 0.5063], ["Al", 0.1997, 0.6187, 0.713], ["Ga", 0.9112, 0.6188, 0.5376], ["O", 0.9014, 0.1351, 0.7451], ["Al", 0.803, 0.4793, 0.7817], ["Ga", 0.0684, 0.1133, 0.5324], ["O", 0.2688, 0.3611, 0.9547], ["Ga", 0.9849, 0.3431, 0.8311], ["O", 0.5702, 0.2656, 0.5341], ["O", 0.1982, 0.2108, 0.8919], ["O", 0.7731, 0.3566, 0.757], ["O", 0.764, 0.3338, 0.5859], ["O", 0.7154, 0.513, 0.8256], ["O", 0.9902, 0.808, 0.8742], ["Al", 0.4001, 0.9423, 0.6544], ["Al", 0.0467, 0.9342, 0.9481], ["Al", 0.912, 0.1436, 0.6889], ["O", 0.2389, 0.3244, 0.6305], ["Al", 0.2754, 0.421, 0.6744], ["O", 0.4775, 0.196, 0.8325], ["Ga", 0.7196, 0.5191, 0.6075], ["O", 0.5352, 0.6111, 0.8696], ["Al", 0.591, 0.1028, 0.8291], ["O", 0.0366, 0.9129, 0.7322], ["O", 0.279, 0.0839, 0.8293], ["O", 0.0262, 0.3773, 0.6041], ["Al", 0.5863, 0.8758, 0.5283], ["Ga", 0.0364, 0.5111, 0.6338], ["O", 0.0338, 0.6622, 0.6166], ["Al", 0.4535, 0.7405, 0.8717], ["O", 0.1434, 0.1481, 0.7621], ["O", 0.6499, 0.1239, 0.7315], ["O", 0.3728, 0.3382, 0.8768], ["O", 0.3587, 0.8538, 0.9855], ["O", 0.7293, 0.902, 0.5127], ["Ga", 0.5441, 0.1117, 0.9261], ["O", 0.703, 0.4949, 0.9224], ["O", 0.1077, 0.8877, 0.6034], ["O", 0.6103, 0.6908, 0.9576], ["O", 0.3654, 0.144, 0.5006], ["Al", 0.514, 0.1485, 0.5101], ["O", 0.3275, 0.3202, 0.7885], ["O", 0.8549, 0.5772, 0.5869], ["Ga", 0.3416, 0.9874, 0.5125], ["Ga", 0.6423, 0.9677, 0.7424], ["O", 0.0458, 0.2203, 0.6822], ["O", 0.8557, 0.6637, 0.9608], ["O", 0.2661, 0.9439, 0.7673], ["O", 0.9123, 0.5862, 0.8801], ["O", 0.2609, 0.6165, 0.5043], ["Al", 0.526, 0.3784, 0.6636], ["O", 0.4816, 0.0374, 0.6823], ["Ga", 0.1494, 0.3496, 0.9174], ["O", 0.3167, 0.517, 0.7198], ["Ga", 0.7881, 0.4896, 0.8759], ["O", 0.4495, 0.5062, 0.949], ["Al", 0.8047, 0.9559, 0.6292], ["O", 0.7096, 0.9067, 0.9359], ["Al", 0.715, 0.2812, 0.6343], ["Ga", 0.2967, 0.167, 0.7809], ["O", 0.1859, 0.3491, 0.5158], ["O", 0.5676, 0.7525, 0.4939], ["O", 0.7551, 0.7654, 0.8819], ["O", 0.0536, 0.9936, 0.8145], ["O", 0.9038, 0.5344, 0.6632], ["O", 0.3611, 0.3878, 0.4642], ["O", 0.7076, 0.6649, 0.6341], ["Ga", 0.765, 0.7381, 0.7716], ["O", 0.6591, 0.4258, 0.6466], ["O", 0.0596, 0.5843, 0.7352], ["O", 0.8187, 0.3624, 0.4882], ["O", 0.6068, 0.9793, 0.7996], ["O", 0.5533, 0.8484, 0.8611], ["O", 0.0173, 0.019, 0.9038], ["Ga", 0.9215, 0.6103, 0.7107], ["Ga", 0.5653, 0.5719, 0.9241], ["O", 0.1727, 0.7427, 0.6825], ["O", 0.6139, 0.0913, 0.9761], ["O", 0.5615, 0.7968, 0.5736], ["Al", 0.8792, 0.7192, 0.8582], ["O", 0.3916, 0.4392, 0.5511], ["Ga", 0.8706, 0.6926, 0.6314], ["O", 0.1757, 0.5035, 0.5727], ["O", 0.3348, 0.9619, 0.6066], ["O", 0.8911, 0.9994, 0.6728], ["O", 0.5851, 0.1336, 0.4631], ["O", 0.5739, 0.2365, 0.6541], ["Ga", 0.8341, 0.2823, 0.5393], ["Ga", 0.1138, 0.1261, 0.9245], ["O", 0.6221, 0.059, 0.8797], ["Ga", 0.5423, 0.4113, 0.5369], ["O", 0.9022, 0.7521, 0.6862], ["O", 0.2028, 0.824, 0.8358], ["Ga", 0.9612, 0.9513, 0.8571], ["Al", 0.1985, 0.0035, 0.5919], ["O", 0.4126, 0.1295, 0.7463], ["Al", 0.3723, 0.3953, 0.7446], ["O", 0.6135, 0.5304, 0.566], ["Ga", 0.1201, 0.2755, 0.7296], ["O", 0.781, 0.0531, 0.5914], ["Ga", 0.0985, 0.2534, 0.6283], ["O", 0.103, 0.1308, 0.4769], ["O", 0.8771, 0.7463, 0.8073], ["Al", 0.0505, 0.5385, 0.8955], ["Ga", 0.876, 0.288, 0.9264], ["O", 0.9297, 0.8866, 0.9743], ["O", 0.8121, 0.9828, 0.8532], ["O", 0.7736, 0.8765, 0.7412], ["O", 0.6204, 0.7053, 0.7915], ["Ga", 0.6308, 0.625, 0.5211], ["O", 0.1648, 0.6755, 0.9813], ["O", 0.1985, 0.5758, 0.8093], ["O", 0.1569, 0.8514, 0.9268], ["Al", 0.5788, 0.5776, 0.8189], ["Ga", 0.394, 0.8094, 0.586], ["O", 0.3984, 0.0788, 0.9131], ["O", 0.3674, 0.9201, 0.4611], ["O", 0.3667, 0.7329, 0.9122], ["O", 0.8022, 0.5973, 0.7473], ["Ga", 0.3454, 0.1685, 0.8733], ["Al", 0.9065, 0.887, 0.7097], ["O", 0.5081, 0.8784, 0.7445], ["O", 0.9666, 0.9819, 0.538], ["Al", 0.261, 0.7072, 0.8031], ["O", 0.7921, 0.1514, 0.5119], ["O", 0.2607, 0.3155, 0.7126], ["O", 0.0756, 0.3561, 0.7748], ["O", 0.1329, 0.0433, 0.9709], ["O", 0.0295, 0.2499, 0.9425], ["O", 0.4921, 0.4701, 0.7975], ["O", 0.2653, 0.7108, 0.593], ["Ga", 0.5278, 0.8349, 0.8017], ["Ga", 0.3054, 0.4306, 0.5961], ["Ga", 0.1526, 0.7542, 0.6296], ["O", 0.2008, 0.0133, 0.5387], ["Ga", 0.0808, 0.5124, 0.7848], ["O", 0.8563, 0.359, 0.9749], ["Ga", 0.4098, 0.3693, 0.9306], ["O", 0.86, 0.3513, 0.8741], ["Ga", 0.7488, 0.7553, 0.9393], ["Al", 0.0101, 0.1086, 0.7831], ["O", 0.4033, 0.4467, 0.6433], ["Ga", 0.1756, 0.6512, 0.5502], ["O", 0.8121, 0.2235, 0.6665], ["Al", 0.9945, 0.8592, 0.5689], ["O", 0.1155, 0.1261, 0.5979], ["O", 0.9348, 0.4807, 0.8072], ["Ga", 0.807, 0.0186, 0.5388], ["O", 0.6883, 0.8992, 0.6534], ["Ga", 0.1806, 0.8594, 0.7241], ["Ga", 0.7596, 0.2089, 0.7607], ["O", 0.1644, 0.5182, 0.667], ["O", 0.2376, 0.7274, 0.7511], ["O", 0.8773, 0.8376, 0.6024], ["O", 0.2903, 0.9344, 0.6907], ["Ga", 0.3893, 0.9791, 0.7325], ["O", 0.0775, 0.4751, 0.9433], ["O", 0.9961, 0.4979, 0.519], ["O", 0.1501, 0.6384, 0.889], ["O", 0.0315, 0.7307, 0.5403], ["Al", 0.5219, 0.1732, 0.7027], ["Ga", 0.6121, 0.7874, 0.6291], ["O", 0.084, 0.4079, 0.8682], ["Al", 0.6866, 0.9129, 0.8808], ["O", 0.5593, 0.5102, 0.4924], ["Ga", 0.2689, 0.7633, 0.9525], ["Al", 0.0713, 0.3899, 0.5486], ["O", 0.485, 0.3342, 0.7141], ["O", 0.3569, 0.8319, 0.5321], ["O", 0.5215, 0.2672, 0.9422]]}, "definitions": "The barrier for holes is the channel's valence edge less the insulator's, and that for electrons is the insulator's conduction edge less the channel's. By our own rule, the glass's valence edge passes over one filled level for every 20 anions, which in oxides usually puts it 0.2 to 0.7 eV under the highest, and with nitrogen can put it further. Its conduction edge passes over up to as many empty levels that are spread over fewer than ten atoms.", "run_times": ["r²SCAN and HSE06 on the channel's crystal in our DFT code (8 atoms): 28 s on 16 vCPUs (AMD EPYC).", "melt, quench and vibrations of the glass with PET-MAD, 6 runs (125 atoms): 1,431 to 3,516 s each on 4 vCPUs (AMD EPYC, Intel Xeon).", "r²SCAN relaxation of the glass in our DFT code, 6 runs (125 atoms): 185 to 654 s each on 16 vCPUs (AMD EPYC, Intel Xeon).", "levels of the glass in our DFT code, once with HSE06 and twice with dielectric-dependent PBE0, 6 runs (125 atoms): 289 to 630 s each on 16 vCPUs (AMD EPYC, Intel Xeon).", "melt and quench of the insulator on the channel with PET-MAD, 10 runs (270 atoms): 1,260 to 2,231 s each on 16 vCPUs (AMD EPYC).", "r²SCAN relaxation of the stack in our DFT code, 10 runs (270 atoms): 179 to 487 s each on 16 vCPUs (AMD EPYC, Intel Xeon)."]}